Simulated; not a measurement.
{"formula": "Ti6TaSn", "space_group": "Amm2", "property": "orbital make-up of the electronic states", "method": {"name": "r²SCAN, with Löwdin's projections of the states", "program": "our DFT code", "known_error": "In our tests on 61 crystals, our DFT code and VASP agreed within 0.05 eV on a centre and 1 point on a share nine times in ten, but another choice of orbitals often changes a share by 10 to 60% of itself, and typically moves a centre by 0.1 eV, or by 0.3 for an early metal's d and 0.7 for a metal's p."}, "notes": ["Our DFT code projects the states on free atoms' orbitals, made orthogonal by Löwdin's method, and our own script averages over energy, so counts and shares are approximate.", "A shell's centre is the mean energy of the middle 80% of its filled states, over all its element's atoms, and its marks are the means around their 10% and 90% points. Its count includes its share of the bonds, so a formally empty shell has one too.", "Energies are from the Fermi level, and states are counted down to −17 eV. A shell may have gaps between its marks, so its centre is a mean and needn't be a level. Weight in a distant band can pull a mark far out, and the centre too.", "Densities of states are of both spins, and are converged to about 5%, except beside narrow peaks and in dips. Those at the Fermi level are averaged over about 0.1 eV, so beside a steep edge they take in its tail.", "The rest of the states lies in shells that aren't named, such as most elements' outer s, or in no orbital, as between the atoms. Most metals' empty p shells aren't projected on, so their neighbours' counts and shares take in part of that weight.", "These states are calculated without spin–orbit coupling, which would split Sn 5p and Ta 5d."], "caution": "The crystal's structure or ground state is in some doubt; see the notes after the results.", "structure": {"cell": {"a": 4.719, "b": 6.017, "c": 10.008}, "sites": [["Ti", "2a", 0, 0, 0], ["Ti", "2b", 0.5, 0, 0.3136], ["Ti", "4d", 0, 0.2458, 0.2467], ["Ti", "4e", 0.5, 0.2467, 0.5614], ["Ta", "2a", 0, 0, 0.4904], ["Sn", "2b", 0.5, 0, 0.8154]], "relaxed_in": "r²SCAN", "starting_structure": "a calculated one from the Alexandria database"}, "values": {"filled_shells": {"Ti 3d": {"electrons_per_atom": 2.9, "centre_eV": -1.37, "lower_mark_eV": -3.2, "upper_mark_eV": -0.3}, "Ta 5d": {"electrons_per_atom": 4.1, "centre_eV": -1.66, "lower_mark_eV": -3.1, "upper_mark_eV": -0.4}, "Sn 5s": {"electrons_per_atom": 1.3, "centre_eV": -8.41, "lower_mark_eV": -9.0, "upper_mark_eV": -5.3}, "Sn 5p": {"electrons_per_atom": 3.3, "centre_eV": -3.28, "lower_mark_eV": -4.9, "upper_mark_eV": -1.2}}, "states_at_the_fermi_level_per_eV_per_atom": 1.05, "mean_states_per_eV_per_atom_in_ranges_from_the_fermi_level": {"−1.5 to 0 eV": 1.19, "−0.3 to 0 eV": 1.03, "0 to 0.3 eV": 1.27, "0 to 1.5 eV": 1.38}, "shares_at_the_fermi_level_percent": {"Ti 3d": 75, "Ta 5d": 13, "Sn 5p": 3, "the rest": 9}, "states_at_the_fermi_level_per_eV_per_atom_of_its_element": {"Ti 3d": 1.06, "Ta 5d": 1.06, "Sn 5s": 0.013, "Sn 5p": 0.25}}, "ground_state": {"method": "r²SCAN", "program": "our DFT code", "energy_above_hull_meV_per_atom": 104, "magnetic_order": "antiferromagnetic", "kind_of_order_is_decided_in_this_method": false}, "notes_on_the_results": {"notes": ["Within 1.5 eV of the Fermi level the density of states, per eV and atom and averaged over about 0.1 eV, is highest (1.62) at +0.50 eV. Within 1.5 eV of the Fermi level it is lowest (0.82) at −0.40 eV.", "The remaining notes are on the crystal's structure and ground state.", "The magnetic order is undecided, since the lowest states are too close to rank with confidence. DFT often gives a metal weak moments that the real one lacks, so this one's may not be real."]}, "run_times": {"this_property": ["Our DFT code, r²SCAN single point with density of states (16 atoms, 192 k-points, 1,078-point k-mesh for the density of states, spin-polarised): 7.8 min on 16 vCPUs (AMD EPYC)."]}}